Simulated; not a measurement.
{"series": "RhO(CH2CHCHCH2)* → RhO* + CH2CHCHCH2*, on the clean faces of conductors", "what_changes": "the face", "about": "These values are gathered from the members' own records, and the series may have further members that aren't given here. A pair of members is compared in the methods that have both. The methods disagree on it if two put it in opposite orders, each by more than any stated margin, and it's otherwise too close to tell if one is within that margin. Signs are counted likewise. A percentage is null where the mean size is within the margin. Agreement between methods doesn't show that they're right.", "quantities": [{"quantity": "the reaction's energy, in eV", "methods_and_checks": ["Plane-wave PAW DFT. rev-vdW-DF2 made the structures and vibrations, from starts that learned potentials proposed, and r²SCAN+rVV10, optB88-vdW and RPBE are single points on those structures. optB88-vdW is close kin to rev-vdW-DF2, so their agreement shows little, and RPBE has no dispersion, so it binds large fragments too weakly. A star marks what is adsorbed. Each fragment is alone in its cell on a clean face, where a film that grows is crowded and rough. Energies are electronic, with no zero-point energy unless they say so. Against 9 binding energies of H, O and small molecules on Ru, Rh and Ir, derived from measurements, the mean absolute error was 0.33 eV (29% of the mean size) in rev-vdW-DF2, 0.49 (43%) in r²SCAN+rVV10, 0.33 (29%) in optB88-vdW and 0.29 (25%) in RPBE. In rev-vdW-DF2, all of them were too strong. RPBE's error is mostly that of NH₃ and two alkanes, which it binds too weakly or not at all. In rev-vdW-DF2, 7 differences between them of over 0.2 eV (0.61 on average) were 25% off, and 100% had the right sign. So rev-vdW-DF2 missed our pass mark (0.2 eV and 25%, with differences under 50% off and 85% right in sign). Trends between faces are barely tested. No measured case had a halogen, a precursor or a large ligand, or was on Mo or a compound. In all 26 whole reactions that were checked against tabulated enthalpies (of metal halides, carbonyls and RuO₄), all four methods put the way from the gaseous precursor to the film too far uphill, by a mean 1.6 to 1.9 eV a molecule (47% to 57% of the mean size). Their spread doesn't show this error, and how it's shared among the steps is unknown."], "members": [{"member": "Rh(100)", "rev-vdW-DF2": -0.02, "r²SCAN+rVV10": -0.03, "optB88-vdW": -0.05, "RPBE": -0.07}, {"member": "Rh(111)", "rev-vdW-DF2": 0.24, "r²SCAN+rVV10": 0.23, "optB88-vdW": 0.25, "RPBE": 0.32}, {"member": "Rh(211)", "rev-vdW-DF2": -0.46, "r²SCAN+rVV10": -0.48, "optB88-vdW": -0.48, "RPBE": -0.62}], "agreement": {"margin": 0.05, "all methods but RPBE": {"on_each_member's_sign": {"agree": 2, "disagree": 0, "too_close_to_tell": 1}, "on_each_pair's_order": {"agree": 3, "disagree": 0}}, "all methods": {"on_each_member's_sign": {"agree": 2, "disagree": 0, "too_close_to_tell": 1}, "on_each_pair's_order": {"agree": 3, "disagree": 0}}, "r²SCAN+rVV10 against rev-vdW-DF2": {"on_each_member's_sign": {"agree": 2, "disagree": 0, "too_close_to_tell": 1}, "on_each_pair's_order": {"agree": 3, "disagree": 0}, "mean_difference": -0.0133, "mean_absolute_difference_as_percent_of_the_mean_size": 5.6, "mean_absolute_difference_in_changes_between_members_as_percent_of_their_mean_size": 1.4}, "optB88-vdW against rev-vdW-DF2": {"on_each_member's_sign": {"agree": 2, "disagree": 0, "too_close_to_tell": 1}, "on_each_pair's_order": {"agree": 3, "disagree": 0}, "mean_difference": -0.0133, "mean_absolute_difference_as_percent_of_the_mean_size": 8.3, "mean_absolute_difference_in_changes_between_members_as_percent_of_their_mean_size": 5.7}, "RPBE against rev-vdW-DF2": {"on_each_member's_sign": {"agree": 2, "disagree": 0, "too_close_to_tell": 1}, "on_each_pair's_order": {"agree": 3, "disagree": 0}, "mean_difference": -0.0433, "mean_absolute_difference_as_percent_of_the_mean_size": 40.3, "mean_absolute_difference_in_changes_between_members_as_percent_of_their_mean_size": 34.3}}}, {"quantity": "the barrier, as the rise from the reactants to the highest of them, the top and the products, in eV", "methods_and_checks": ["Plane-wave PAW DFT. rev-vdW-DF2 made the structures and vibrations, from starts that learned potentials proposed, and r²SCAN+rVV10, optB88-vdW and RPBE are single points on those structures. optB88-vdW is close kin to rev-vdW-DF2, so their agreement shows little, and RPBE has no dispersion, so it binds large fragments too weakly. A star marks what is adsorbed. Each fragment is alone in its cell on a clean face, where a film that grows is crowded and rough. Energies are electronic, with no zero-point energy unless they say so. Against 15 barriers of small molecules on Ru, Rh, Ir and NiAl, derived from measurements (three are those of functionals that match molecular beams, one of them RPBE), the mean absolute error was 0.41 eV (46% of the mean size) in rev-vdW-DF2, 0.50 (55%) in r²SCAN+rVV10, 0.35 (39%) in optB88-vdW and 0.16 (18%) in RPBE. On average rev-vdW-DF2 put the 7 from the gas 0.56 eV (77%) too low, the 5 splittings on the surface 0.29 eV (31%) too low and the 3 recombinations 0.28 eV (22%) too high. In rev-vdW-DF2, 29 differences between them of over 0.2 eV (0.87 on average) were 58% off, and 86% had the right sign. So rev-vdW-DF2 missed our pass mark (0.2 eV and 25%, with differences under 50% off and 85% right in sign). RPBE met it. Trends between faces are barely tested. No measured case had a halogen, a precursor or a large ligand, or was on Mo or a silicide. In all 26 whole reactions that were checked against tabulated enthalpies (of metal halides, carbonyls and RuO₄), all four methods put the way from the gaseous precursor to the film too far uphill, by a mean 1.6 to 1.9 eV a molecule (47% to 57% of the mean size). Their spread doesn't show this error, and how it's shared among the steps is unknown."], "members": [{"member": "Rh(100)", "rev-vdW-DF2": 0.42, "r²SCAN+rVV10": 0.41, "optB88-vdW": 0.42, "RPBE": 0.52}, {"member": "Rh(111)", "rev-vdW-DF2": 0.53, "r²SCAN+rVV10": 0.52, "optB88-vdW": 0.56, "RPBE": 0.75}, {"member": "Rh(211)", "rev-vdW-DF2": 0.33, "r²SCAN+rVV10": 0.39, "optB88-vdW": 0.31, "RPBE": 0.23}], "agreement": {"margin": 0.05, "all methods but RPBE": {"on_each_member's_sign": {"agree": 3, "disagree": 0}, "on_each_pair's_order": {"agree": 2, "disagree": 0, "too_close_to_tell": 1}}, "all methods": {"on_each_member's_sign": {"agree": 3, "disagree": 0}, "on_each_pair's_order": {"agree": 2, "disagree": 0, "too_close_to_tell": 1}}, "r²SCAN+rVV10 against rev-vdW-DF2": {"on_each_member's_sign": {"agree": 3, "disagree": 0}, "on_each_pair's_order": {"agree": 2, "disagree": 0, "too_close_to_tell": 1}, "mean_difference": 0.0133, "mean_absolute_difference_as_percent_of_the_mean_size": 6.2, "mean_absolute_difference_in_changes_between_members_as_percent_of_their_mean_size": 35.0}, "optB88-vdW against rev-vdW-DF2": {"on_each_member's_sign": {"agree": 3, "disagree": 0}, "on_each_pair's_order": {"agree": 3, "disagree": 0}, "mean_difference": 0.00333, "mean_absolute_difference_as_percent_of_the_mean_size": 3.9, "mean_absolute_difference_in_changes_between_members_as_percent_of_their_mean_size": 25.0}, "RPBE against rev-vdW-DF2": {"on_each_member's_sign": {"agree": 3, "disagree": 0}, "on_each_pair's_order": {"agree": 3, "disagree": 0}, "mean_difference": 0.0733, "mean_absolute_difference_as_percent_of_the_mean_size": 32.8, "mean_absolute_difference_in_changes_between_members_as_percent_of_their_mean_size": 160.0}}}]}